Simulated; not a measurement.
{"title": "HF turning OH into H₂O, on bare wurtzite ZnO(10-10) (after 1 HF)", "sort": "an anion's removal by an acid", "process": "chemical etching, by neutral molecules or atoms in a vacuum, with no ions, light or solvent", "equation": "*Zn + *OH + HF(g) → *Zn–F + H₂O(g)", "notation": "A star marks an atom that is bound to the rest of the solid, a dot a dangling bond, and (g) one molecule or atom in the gas. A cation is written with every halogen that touches it, shared ones included, and without its other anions, so that isn't its valence.", "surface": "bare wurtzite ZnO(10-10). The surface had already been through *Zn + *O + HF(g) → *Zn–F + *O–H. Each earlier step gave the lowest such product that a search found, whatever its barrier.", "molecules": ["HF, hydrogen fluoride"], "series": [{"series": "A molecule parts over two of the surface's atoms (the etchant: HF; the proton's relay: none; the earlier steps: 1 × HF on one anion; the atoms to which its halves are drawn: a cation and OH)", "what_changes": "the surface and its site", "here": "bare wurtzite ZnO(10-10); Zn and OH"}, {"series": "A molecule parts over two of the surface's atoms (the etchant: HX; the proton's relay: none; the surface: bare wurtzite ZnO(10-10); the earlier steps: 1 × HX on one O; the atoms to which its halves are drawn: Zn and OH)", "what_changes": "the halogen X", "here": "F"}], "method": {"slab": "The slab was cut from the bulk crystal, with 4 bilayers, of which the lowest 2 are held. Its back is bare and relaxed. For this record DFT relaxed all but the 64 held atoms of the slab's 130 (Zn₆₄HO₆₄F), in a periodic cell of 12.90 by 10.39 Å at 90° (1.34 nm²) that is 22.5 Å high. The cell's sides and the held atoms' places were set beforehand, with our DFT code, another plane-wave PAW code.", "dft": "Plane-wave PAW DFT in VASP 6.6.1, with a cutoff of 500 eV, the Γ point alone, Gaussian smearing of 0.01 eV and a dipole correction. Each gas is one molecule in a box, at the same cutoff. The PAW datasets are VASP's F_GW_new, H_GW, O_GW_new and Zn_GW, whose projectors are applied in real space on slabs. Structures were converged on r²SCAN+rVV10's own forces, to 0.03 eV/Å unless a doubt says otherwise, by our optimiser, in which a learned potential only chooses the next point. Each energy is then a single point from a fresh start, with its total moment held at a whole number. Where a closed shell on a slab had orbitals that polarise easily, or a narrow gap, a start with opposed moments was tried too, and a triplet if that won, if the gap was narrow or, in r²SCAN+rVV10, if one atom had filled and empty levels close together. A molecule with a small gap was tried at other total moments. Other methods began from r²SCAN+rVV10's moments, and on a slab kept an open shell's total. The lowest state is given, and that search can miss a lower one. The values in HSE06-D3(BJ), rev-vdW-DF2 and RPBE are such single points on r²SCAN+rVV10's structures, and not those methods' own minima or saddles. RPBE has no dispersion term, so can put a state that dispersion binds, as it does a large adsorbed molecule, far too high. Short launches in RPBE start each run, seed its spins, and print the charges of r²SCAN+rVV10's orbitals, which they then hold still. Their energies and forces, of which VASP can warn, aren't used. HSE06's exact exchange is on VASP's coarser grid (PRECFOCK = Fast), which by an estimate puts about 1% of such cases off by 0.02 to 0.05 eV, or over 10% of a small value.", "search": "Paths were searched with the potential PET-MAD (PET-MAD-S 1.6, learned from r²SCAN without spin), with D3(BJ) added. From 5 choices of reacting atoms it relaxed 240 poses with the bonds half made, tried to climb from 1 of them to saddles, and drove the bonds from 78 other starts, and found 0 paths. The choices were of these sorts: over two bonded atoms; over two atoms that aren't bonded. A path, or another reaction altogether, may exist. Beside those counts, a second search from 21 new starts, with another learned potential, offered DFT no further path. The lowest product was also sought by a second search, from new starts.", "zero_point_terms": "They are harmonic, from the vibrations of 17 atoms at and around the reacting bonds, with all the others held. DFT's are from central differences of 0.03 Å, which soften the turning of an X–H, so that a free H₂'s or HF's reads up to about 200i cm⁻¹. "}, "known_errors": ["This sort of step hasn't been checked against measurements. Where 17 saddles from the same search were set against experiments, mostly for small molecules on silicon and metals, r²SCAN+rVV10's energy from the gas was off by 0.38 eV on average (70% of their mean size), and too low in 16. These checks, and any counts of repeated searches, are from calculations in our DFT code, another code. The quickest 26 of 28 steps that were searched afresh in both codes had the same sort of outcome, though in one a search found only a part of the path. Their r²SCAN+rVV10 barriers and other energies differed by a mean 0.018 eV (under 2%), and by at most 0.05 eV but for two reaction energies (0.13 and 0.28 eV), whose searches probably found different products. The other 2 weren't compared.", "In a random 44 steps with a whole barrier, a harder search from another seed moved that by a mean 0.04 eV (3%), and lowered no highest saddle by over 0.05 eV, but in two it found only a barrier 0.3 or 0.5 eV (5 or 48%) higher. Of eight with a partial or stray path, it lowered one by 1.05 eV (75% of those barriers' mean). Of 11 with no barrier, it gave a saddle in one. ", "Energies are electronic ones, extrapolated to no smearing, with no zero-point, thermal or entropy terms and no spin–orbit coupling. They hold for this slab and coverage, and the slab's size wasn't varied for this case.", "A surface that earlier steps prepared may not be in its lowest form. "], "reacting_bonds": {"mechanism_searched": "The molecule's F goes to Zn. Its H goes to OH, which leaves as H₂O.", "where_the_product's_search_began": "over two atoms that aren't bonded", "bonds_to_form": ["Zn115–F131", "O121–H132"], "bonds_to_break": ["F131–H132"], "bonds_free_to_break_or_stay": ["O121–Zn97", "O121–Zn99", "O121–Zn113"]}, "outcome": "No path for this step was found, so the barrier is unknown. The search ended thus: “The search with the potential found no path.” The product is the lowest that a separate search with the potential found, relaxed by DFT.", "values": [{"quantity": "barrier", "definition": "No path was found.", "eV": null}, {"quantity": "reaction energy", "definition": "The energy of the products apart less that of the reactants apart. It's negative where the step releases energy.", "eV": {"r²SCAN+rVV10": -0.17, "HSE06-D3(BJ)": -0.07, "rev-vdW-DF2": -0.08, "RPBE": -0.29}, "agreement": "The slab's 3 methods with dispersion agree on the sign, and span 0.10 eV, or 59% of r²SCAN+rVV10's value. RPBE, without dispersion, has the same sign as r²SCAN+rVV10.", "zero_point_term_to_add_eV": {"r²SCAN+rVV10": 0.0}}], "states": {"about": "All of these are r²SCAN+rVV10's, unless a key names another method. An atom's number is its place in the cell, and a bonded neighbour is any atom within about 1.3 times the sum of the covalent radii, which at a saddle can be a mere contact. Stiff vibrations are the harmonic ones above 1300 cm⁻¹, of the atoms around the reacting bonds alone. A slab's gap and edges are those of the whole thin slab at its k-points, surface states and underside included, so they aren't the material's own. Where a molecule has no bound empty level, its LUMO is a state of its box. The dipole is the whole cell's, and is positive where its positive end is on top. Bader's charges are from VASP's smooth valence density, in basins that critic2 found, and in tests lay up to 0.23 e from those of our DFT code (about 6% of Si's, and 10% of H's). ", "in_order": [{"state": "the surface before the step", "is": "a minimum", "lengths_Å": {"O121–Zn97": 2.03, "O121–Zn99": 2.03, "O121–Zn113": 1.91}, "stiff_vibrations_per_cm": [2711], "bonded_neighbours_Å": {"Zn97": "O127 1.90, O106 1.93, O89 2.00, O121 2.03", "Zn99": "O123 1.90, O108 1.93, O91 2.00, O121 2.03", "Zn113": "O105 1.88, O107 1.88, O121 1.91", "Zn115": "O123 1.85, O109 1.90, O107 1.92", "O121": "H130 1.02, Zn113 1.91, Zn99 2.03, Zn97 2.03"}, "bader_charges_e": {"Zn97": 1.27, "Zn99": 1.27, "Zn113": 1.26, "Zn115": 1.22, "O121": -1.32}, "gap_eV": {"r²SCAN+rVV10": 1.25, "HSE06-D3(BJ)": 2.53}, "band_edges_from_the_vacuum_eV": {"r²SCAN+rVV10": {"highest_filled": -6.16, "lowest_empty": -4.91}, "HSE06-D3(BJ)": {"highest_filled": -6.99, "lowest_empty": -4.47}}, "dipole_e_Å": -0.2}, {"state": "the arriving gas", "is": "a molecule of HF", "lengths_Å": {"F131–H132": 0.92}, "stiff_vibrations_per_cm": [4055], "bonded_neighbours_Å": {"F131": "H132 0.92", "H132": "F131 0.92"}, "bader_charges_e": {"F131": -0.77, "H132": 0.77}, "homo_lumo_gap_eV": {"r²SCAN+rVV10": 9.72, "HSE06-D3(BJ)": 10.73}}, {"state": "the surface after the step", "is": "a minimum", "lengths_Å": {"Zn115–F131": 2.07}, "bonded_neighbours_Å": {"Zn97": "O127 1.88, O106 1.95, O89 1.96, F129 2.01", "Zn99": "O123 1.86, O108 1.96, O91 1.96, F129 2.03", "Zn113": "F131 1.91, F129 2.09, O105 1.93, O107 1.95", "Zn115": "O123 1.90, O107 1.97, O109 2.02, F131 2.07", "F131": "Zn113 1.91, Zn115 2.07"}, "bader_charges_e": {"Zn97": 1.29, "Zn99": 1.29, "Zn113": 1.35, "Zn115": 1.31, "F131": -0.74}, "gap_eV": {"r²SCAN+rVV10": 1.25, "HSE06-D3(BJ)": 2.53}, "band_edges_from_the_vacuum_eV": {"r²SCAN+rVV10": {"highest_filled": -6.17, "lowest_empty": -4.92}, "HSE06-D3(BJ)": {"highest_filled": -7.0, "lowest_empty": -4.47}}, "dipole_e_Å": -0.2, "other_bonds_since_the_reactants": "Zn97–F129, Zn99–F129, Zn113–F129 and Zn113–F131 formed, and Zn114–F129 parted"}, {"state": "the leaving gas", "is": "a molecule of H₂O", "lengths_Å": {"O121–H132": 0.96}, "stiff_vibrations_per_cm": [1634, 3776, 3880], "bonded_neighbours_Å": {"O121": "H130 0.96, H132 0.96", "H132": "O121 0.96"}, "bader_charges_e": {"O121": -1.22, "H132": 0.61}, "homo_lumo_gap_eV": {"r²SCAN+rVV10": 7.2, "HSE06-D3(BJ)": 7.96}}]}, "structures": {"about": "Positions in Å of the reacting groups and the atoms that hold them, with the vacuum along +z. The minima and saddles are r²SCAN+rVV10's. The slab is periodic in its plane, so two bonded atoms may be printed a cell apart.", "the surface before the step": "O89 12.92 4.52 12.56; O91 16.12 4.52 12.56; Zn97 12.82 5.24 14.42; Zn99 16.22 5.24 14.42; O105 12.92 1.93 14.38; O106 12.93 7.17 14.36; O107 16.13 1.93 14.38; O108 16.12 7.17 14.37; O109 19.37 1.93 14.35; Zn113 14.52 2.67 15.03; Zn115 17.76 2.73 14.99; O121 14.52 4.56 15.30; O123 17.73 4.55 15.33; O127 11.32 4.54 15.34; F129 14.52 6.50 16.79; H130 14.52 5.18 16.12", "the surface after the step": "O89 12.90 4.54 12.54; O91 16.12 4.56 12.49; Zn97 12.79 5.20 14.39; Zn99 16.27 5.15 14.36; O105 12.98 2.02 14.48; O106 12.93 7.14 14.38; O107 16.15 1.93 14.17; O108 16.10 7.09 14.36; O109 19.24 1.97 14.50; Zn113 14.66 2.40 15.34; Zn115 17.55 2.67 15.35; O123 17.73 4.55 15.35; O127 11.31 4.56 15.37; F129 14.51 4.48 15.14; F131 16.00 2.42 16.70"}, "run_times": ["search for the lowest product with the learned potential PET-MAD and D3(BJ), 2 runs (130 to 132 atoms): 192 to 261 s each on 16 vCPUs (AMD EPYC).", "r²SCAN+rVV10 relaxation in VASP, with the learned potential PET-MAD choosing the steps, 7 runs (128 to 130 atoms): 766 to 2,110 s each on 32 vCPUs (AMD EPYC, Intel Xeon).", "r²SCAN+rVV10 single point in VASP, after a rough start in RPBE, 7 runs (128 to 130 atoms): 534 to 1,008 s each on 32 vCPUs (AMD EPYC, Intel Xeon).", "r²SCAN+rVV10 relaxation of a molecule in VASP, with the learned potential PET-MAD choosing the steps, 2 runs (2 to 3 atoms): 76 to 112 s each on 8 vCPUs (AMD EPYC).", "r²SCAN+rVV10 single point of a molecule in VASP, after a rough start in RPBE, 2 runs (2 to 3 atoms): 92 to 94 s each on 8 vCPUs (AMD EPYC).", "relaxations with the learned potential PET-MAD and D3(BJ), 2 runs (129 to 130 atoms): 96 to 168 s each on 8 vCPUs (AMD EPYC, Intel Xeon).", "search for the step's paths with the learned potential PET-MAD and D3(BJ), 2 runs (132 atoms): 4,889 to 8,472 s each on 16 vCPUs (AMD EPYC).", "starts for a second search with the learned potential PET-MAD and D3(BJ), 2 runs (132 atoms): 188 to 279 s each on 8 vCPUs (AMD EPYC, Intel Xeon).", "searches for saddles and their ends with a learned potential, and not DFT, 2 runs (132 atoms): 86 to 101 s each on one shared H100.", "first guesses at the step's saddles with the learned potential PET-MAD and D3(BJ) (132 atoms): 373 s on 16 vCPUs (AMD EPYC).", "relaxations with a learned potential, and not DFT (129 atoms): 37 s on one shared H100.", "checks of the proposed structures with the learned potential PET-MAD and D3(BJ) (132 atoms): 46 s on 8 vCPUs (AMD EPYC).", "rev-vdW-DF2 single point of a molecule in VASP, after a rough start in RPBE, 2 runs (2 to 3 atoms): 29 to 34 s each on 8 vCPUs (AMD EPYC).", "RPBE single point of a molecule in VASP, after a rough start in RPBE, 2 runs (2 to 3 atoms): 16 to 20 s each on 8 vCPUs (AMD EPYC).", "HSE06-D3(BJ) single point of a molecule in VASP, after a rough start in RPBE, 2 runs (2 to 3 atoms): 22 to 30 s each on 8 vCPUs (AMD EPYC).", "rev-vdW-DF2 single point in VASP, after a rough start in RPBE, 2 runs (129 to 130 atoms): 678 to 840 s each on 16 vCPUs (AMD EPYC).", "RPBE single point in VASP, after a rough start in RPBE, 2 runs (129 to 130 atoms): 558 to 771 s each on 16 vCPUs (AMD EPYC).", "HSE06-D3(BJ) single point in VASP, after a rough start in RPBE, 2 runs (129 to 130 atoms): 1,187 to 1,448 s each on 32 vCPUs (AMD EPYC).", "r²SCAN+rVV10 force constants by finite differences in VASP, 2 runs (129 to 130 atoms): 12,198 to 15,663 s each on 32 vCPUs (AMD EPYC).", "r²SCAN+rVV10 force constants by finite differences in VASP, 2 runs (2 to 3 atoms): 263 to 382 s each on 8 vCPUs (AMD EPYC, Intel Xeon)."]}